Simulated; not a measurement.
{"series": "Core levels after adsorption of compounds of Ti on α-cristobalite SiO₂(101) with 2.4 OSiMe₃ and 2.4 OH per nm²", "what_changes": "the ligands", "about": "These values are gathered from the members' own records, and the series may have further members that aren't given here. A pair of members is compared in the methods that have both. The methods disagree on it if two put it in opposite orders, each by more than any stated margin, and it's otherwise too close to tell if one is within that margin. Signs are counted likewise. A percentage is null where the mean size is within the margin. Agreement between methods doesn't show that they're right.", "quantities": [{"quantity": "Ti 2p3/2 binding energy from the clean face's vacuum level, in eV", "methods_and_checks": ["Plane-wave PAW DFT in VASP 6.6.1, as the difference of total energies with and without a core hole, corrected on a surface for the hole's periodic images. Each functional takes the same structure, which r²SCAN+rVV10 in our DFT code relaxed, mostly from a learned potential's proposal. Each element's binding energies are tied to one measured line, so the functionals' agreement on their size shows little, and it's their changes between members that test them. The runs have a frozen core, and on our test molecules r²SCAN's 2p shifts of Al, Si, P and S were on average 6 to 7% larger than all-electron PySCF's, by up to 0.6 eV, and some metals' were off by as large a share or more. A small shift whose initial- and final-state parts nearly cancel can be off by a larger one. A member with unlike atoms of an element gives the sort that its note names. Unless the quantity names an element, that atom can be of another element from one member to the next, as the one that binds comes first. Outside metals each face has its own zero, its vacuum level, so a change of binding energy between faces includes that of their potentials, and spectra wouldn't show it as it stands. Members can differ in their site and coverage, and their own records have the known errors."], "members": [{"member": "TiF4", "note": "2p3/2 of Ti in TiF4, bonded to 4 F, and to O of the surface; its own record has a doubt; its sort is unchecked against measurements. Its energy was slow to settle, probably as electrons drifted into a level that the hole pulls down, so every functional's value may include some or all of that transfer.", "r²SCAN": 464.64, "HSE06": 465.2, "PBEsol": 464.18}, {"member": "TiBr4", "note": "2p3/2 of Ti in TiBr4, bonded to 4 Br, and to O of the surface; its own record has a doubt; its sort is unchecked against measurements. Its energy was slow to settle, probably as electrons drifted into a level that the hole pulls down, so every functional's value may include some or all of that transfer.", "r²SCAN": 462.65, "HSE06": 462.67, "PBEsol": 462.2}], "agreement": {"margin": 0.1, "all methods": {"on_each_member's_sign": {"agree": 2, "disagree": 0}, "on_each_pair's_order": {"agree": 1, "disagree": 0}}, "HSE06 against r²SCAN": {"on_each_member's_sign": {"agree": 2, "disagree": 0}, "on_each_pair's_order": {"agree": 1, "disagree": 0}, "mean_difference": 0.29, "mean_absolute_difference_as_percent_of_the_mean_size": 0.1, "mean_absolute_difference_in_changes_between_members_as_percent_of_their_mean_size": 27.1}, "PBEsol against r²SCAN": {"on_each_member's_sign": {"agree": 2, "disagree": 0}, "on_each_pair's_order": {"agree": 1, "disagree": 0}, "mean_difference": -0.455, "mean_absolute_difference_as_percent_of_the_mean_size": 0.1, "mean_absolute_difference_in_changes_between_members_as_percent_of_their_mean_size": 0.5}}}, {"quantity": "shift of the named atom's line from the free molecule's, in eV", "methods_and_checks": ["Plane-wave PAW DFT in VASP 6.6.1, as the difference of total energies with and without a core hole, corrected on a surface for the hole's periodic images. Each functional takes the same structure, which r²SCAN+rVV10 in our DFT code relaxed, mostly from a learned potential's proposal. Each element's binding energies are tied to one measured line, so the functionals' agreement on their size shows little, and it's their changes between members that test them. The runs have a frozen core, and on our test molecules r²SCAN's 2p shifts of Al, Si, P and S were on average 6 to 7% larger than all-electron PySCF's, by up to 0.6 eV, and some metals' were off by as large a share or more. A small shift whose initial- and final-state parts nearly cancel can be off by a larger one. A member with unlike atoms of an element gives the sort that its note names. Unless the quantity names an element, that atom can be of another element from one member to the next, as the one that binds comes first. Outside metals each face has its own zero, its vacuum level, so a change of binding energy between faces includes that of their potentials, and spectra wouldn't show it as it stands. Members can differ in their site and coverage, and their own records have the known errors."], "members": [{"member": "TiF4", "note": "2p3/2 of Ti in TiF4, bonded to 4 F, and to O of the surface; counted from free TiF4's Ti bonded to 4 F; its own record has a doubt; its sort is unchecked against measurements. Its energy was slow to settle, probably as electrons drifted into a level that the hole pulls down, so every functional's value may include some or all of that transfer.", "r²SCAN": -2.73, "HSE06": -2.44, "PBEsol": -2.76}, {"member": "TiBr4", "note": "2p3/2 of Ti in TiBr4, bonded to 4 Br, and to O of the surface; counted from free TiBr4's Ti bonded to 4 Br; its own record has a doubt; its sort is unchecked against measurements. Its energy was slow to settle, probably as electrons drifted into a level that the hole pulls down, so every functional's value may include some or all of that transfer.", "r²SCAN": -1.5, "HSE06": -1.42, "PBEsol": -1.56}], "agreement": {"margin": 0.1, "all methods": {"on_each_member's_sign": {"agree": 2, "disagree": 0}, "on_each_pair's_order": {"agree": 1, "disagree": 0}}, "HSE06 against r²SCAN": {"on_each_member's_sign": {"agree": 2, "disagree": 0}, "on_each_pair's_order": {"agree": 1, "disagree": 0}, "mean_difference": 0.185, "mean_absolute_difference_as_percent_of_the_mean_size": 8.7, "mean_absolute_difference_in_changes_between_members_as_percent_of_their_mean_size": 17.1}, "PBEsol against r²SCAN": {"on_each_member's_sign": {"agree": 2, "disagree": 0}, "on_each_pair's_order": {"agree": 1, "disagree": 0}, "mean_difference": -0.045, "mean_absolute_difference_as_percent_of_the_mean_size": 2.1, "mean_absolute_difference_in_changes_between_members_as_percent_of_their_mean_size": 2.4}}}, {"quantity": "shift from the substrate's own line, of a surface atom that the species has changed, in eV", "methods_and_checks": ["Plane-wave PAW DFT in VASP 6.6.1, as the difference of total energies with and without a core hole, corrected on a surface for the hole's periodic images. Each functional takes the same structure, which r²SCAN+rVV10 in our DFT code relaxed, mostly from a learned potential's proposal. Each element's binding energies are tied to one measured line, so the functionals' agreement on their size shows little, and it's their changes between members that test them. The runs have a frozen core, and on our test molecules r²SCAN's 2p shifts of Al, Si, P and S were on average 6 to 7% larger than all-electron PySCF's, by up to 0.6 eV, and some metals' were off by as large a share or more. A small shift whose initial- and final-state parts nearly cancel can be off by a larger one. A member with unlike atoms of an element gives the sort that its note names. Unless the quantity names an element, that atom can be of another element from one member to the next, as the one that binds comes first. Outside metals each face has its own zero, its vacuum level, so a change of binding energy between faces includes that of their potentials, and spectra wouldn't show it as it stands. Members can differ in their site and coverage, and their own records have the known errors."], "members": [{"member": "TiF4", "note": "1s of surface O bonded to H and Si, and to Ti of the species; its sort is unchecked against measurements", "r²SCAN": 1.61, "HSE06": 1.66, "PBEsol": 1.51}, {"member": "TiBr4", "note": "1s of surface O bonded to H and Si, and to Ti of the species; its sort is unchecked against measurements", "r²SCAN": 1.03, "HSE06": 1.08, "PBEsol": 0.93}], "agreement": {"margin": 0.1, "all methods": {"on_each_member's_sign": {"agree": 2, "disagree": 0}, "on_each_pair's_order": {"agree": 1, "disagree": 0}}, "HSE06 against r²SCAN": {"on_each_member's_sign": {"agree": 2, "disagree": 0}, "on_each_pair's_order": {"agree": 1, "disagree": 0}, "mean_difference": 0.05, "mean_absolute_difference_as_percent_of_the_mean_size": 3.8, "mean_absolute_difference_in_changes_between_members_as_percent_of_their_mean_size": 0.0}, "PBEsol against r²SCAN": {"on_each_member's_sign": {"agree": 2, "disagree": 0}, "on_each_pair's_order": {"agree": 1, "disagree": 0}, "mean_difference": -0.1, "mean_absolute_difference_as_percent_of_the_mean_size": 7.6, "mean_absolute_difference_in_changes_between_members_as_percent_of_their_mean_size": 0.0}}}]}